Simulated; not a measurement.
{"formula": "Li2CuW2O8", "space_group": "P-1", "property": "band gap and magnetic moments under pressure", "method": {"name": "r²SCAN, from cells of slightly less and more volume with the shape and atoms relaxed, at 0 K", "program": "dft", "known_error": "In our tests of r²SCAN on nine mostly stiff crystals without moments, the gap's dE/d ln V was on average 1.0 eV from the measured one and its dE/dP 7 meV per GPa, though a soft crystal's error per GPa can be many times that, and those tests say nothing of a magnet's slopes."}, "notes": ["The slopes leave out spin–orbit coupling, which can change them.", "The remaining notes are on the crystal's structure and ground state.", "r²SCAN can choose the wrong magnetic order, or give one to a crystal that really has none."], "caution": "The crystal's structure or ground state is in some doubt; see the notes after the results.", "structure": {"cell": {"a": 4.992, "b": 5.451, "c": 5.873, "alpha": 71.35, "beta": 85.11, "gamma": 66.62}, "sites": [["Li", "2i", 0.4394, 0.0782, 0.2272], ["Cu", "1a", 0, 0, 0], ["W", "2i", 0.2243, 0.5395, 0.6616], ["O", "2i", 0.1599, 0.2926, 0.4309], ["O", "2i", 0.223, 0.229, 0.9102], ["O", "2i", 0.2603, 0.7511, 0.8234], ["O", "2i", 0.3549, 0.721, 0.3556]], "relaxed_in": "r²SCAN", "starting_structure": "a measured one from the Crystallography Open Database"}, "values": {"gap_slope_with_pressure_meV_per_GPa": -81.0, "gap_slope_with_log_volume_eV": 5.87, "least_direct_gap_slope_with_log_volume_eV": 5.11, "log_moment_slope_with_log_volume": 0.11, "hydrostatic_bulk_modulus_GPa": 72.5}, "ground_state": {"method": "r²SCAN", "program": "dft", "energy_above_hull_meV_per_atom": 0, "band_gap_eV": 1.46, "band_gap_with_spin_orbit_eV": 1.46, "magnetic_order": "antiferromagnetic"}, "notes_on_the_results": {"notes": ["With 2% less and more volume (steps of 0.02 in ln V), and the shape and atoms relaxed, in the same magnetic order, the pressure changes by +1.52 and −1.38 GPa, which is a bulk modulus of 72.5 GPa. Each 1% of volume changes a by 0.42%, b by 0.04% and c by 0.32%, and the angles too.", "The r²SCAN gap changes by −125 meV when squeezed and by +110 meV when stretched, so dE/d ln V is 5.87 eV and dE/dP is −81.0 meV per GPa.", "The least direct gap changes by −107 meV when squeezed and by +97 meV when stretched, so its dE/d ln V is 5.11 eV and its dE/dP is −70.5 meV per GPa.", "The integral of the spin density's size, which is 0.08 μB per atom, changes by −0.22% when squeezed and by +0.21% when stretched, so d ln m/d ln V is 0.11.", "The remaining notes are on the crystal's structure and ground state.", "Without a U, the gap in r²SCAN of a compound with moments on an open d shell can be several times too narrow."]}, "run_times": {"this_property": ["r²SCAN relaxation in a fixed cell, 9 runs (26 atoms, 160 k-points, spin-polarised): from 49 s (4 steps) to 99 s (5 steps) on 16 vCPUs (AMD EPYC), summing to 11 min.", "r²SCAN single point with band energies, 3 runs (26 atoms, 160 k-points, bands at 88 k-points, spin-polarised): 36 to 88 s each on 16 vCPUs, summing to 2.8 min.", "Together these used 3.7 vCPU-hours."]}}